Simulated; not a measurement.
{"formula": "Ti3Sn7O20", "space_group": "Cmmm", "property": "point defect", "of": {"defect": "Ti on Sn's site", "site": ["Sn", "2c", 0.5, 0, 0.5]}, "method": {"name": "HSE06 supercell at one k-point, with the atoms held where r²SCAN left them after a search in PBEsol, and corrected for its size", "program": "VASP 6.6.1, with our DFT code for the band gap and the permittivities, and pydefect 0.10.1 for the correction", "known_error": "This sort of defect wasn't checked systematically, but donors' levels deeper than 0.1 eV were 0.3 eV from measured ones on average, and anion vacancies' 0.5 eV."}, "notes": ["Where Ti has a partly filled d or f shell, its levels are less sure, since its structures and spins come from semilocal functionals, and a hybrid too can misplace such a shell.", "An electron that might trap itself beside it wasn't sought. Only the nearest neighbours are listed, so longer bonds may be left out.", "In such a compound of Ti, HSE06's gap may be too wide as well as too narrow, and the levels' depths err with it.", "The remaining notes are on the crystal's structure and ground state.", "The gap in r²SCAN is typically 20 to 30% too narrow, by our tests."], "caution": "Some of these results are doubtful; see the notes after them.", "structure": {"cell": {"a": 6.657, "b": 6.662, "c": 15.678}, "sites": [["Ti", "2a", 0, 0, 0], ["Ti", "4l", 0, 0.5, 0.2995], ["Sn", "2c", 0.5, 0, 0.5], ["Sn", "4k", 0, 0, 0.1993], ["Sn", "4k", 0, 0, 0.3975], ["Sn", "4l", 0, 0.5, 0.0995], ["O", "4h", 0.1942, 0, 0.5], ["O", "4i", 0, 0.2972, 0], ["O", "8n", 0, 0.3088, 0.2032], ["O", "8n", 0, 0.3092, 0.3955], ["O", "8o", 0.1912, 0, 0.0959], ["O", "8o", 0.2029, 0, 0.2987]], "relaxed_in": "r²SCAN", "starting_structure": "a calculated one from the Materials Project"}, "values": {"host_band_gap_eV": 3.7, "stable_charges": null, "transition_levels": [{"charges": "+1/0", "above_valence_band_eV": null, "below_conduction_band_eV": null}]}, "ground_state": {"method": "r²SCAN", "program": "our DFT code", "energy_above_hull_meV_per_atom": 30, "magnetic_order": "none"}, "notes_on_the_results": {"notes": ["Charges from +2 to −2 were calculated, in a supercell of 120 atoms whose images lie 9.4 Å apart. There, at one mean-value k-point, away from Γ, VASP relaxed 17 defect structures with PBEsol, and then, with r²SCAN, the best at each charge that the defect held. A relaxation stops, often at its first step in the second functional, once it is predicted to gain under 4 meV more in the first or 8 meV in the second, and that gain is counted. One that runs out of steps may have up to 50 meV left. The size correction (after Kumagai and Oba) uses a static permittivity of 20 to 23 by axis. Of three sites it is on the one that is lowest at a charge of 0, by 0.11 and 0.12 eV in PBEsol. Its other charges were started only there, and on another site its levels may differ. Of the four sites that Sn has, only three were calculated.", "VASP then ran HSE06 on two of the defect's structures and on the perfect cell, with the atoms held. Those are the states that were stable in r²SCAN or might become so, with any other spin that lay lowest in PBEsol but that neither of the two could hold, and the hybrid hasn't tested any other charge. The valence-band top is the perfect cell's highest level, moved by r²SCAN's step from its k-point to the true top, and the gap of 3.7 eV is HSE06's by our DFT code. These values leave out spin–orbit coupling, which hardly changes the ground state's gap.", "The study in r²SCAN has these doubts. A hole traps itself beside it by 0.18 eV, and in the perfect crystal by 0.29 eV, so the defect hardly binds it, and the energy and levels at a charge of +1 aren't counted. The hybrid ran only on its structures, so a level beside a charge of +1 isn't settled here either.", "As the Fermi level rises through the gap, the defect's charge seems to go from +1 to 0. (+1/0) isn't settled, and came out 0.17 eV above the valence-band top and 3.54 eV below the conduction-band bottom. No negative state was found to be stable in the gap.", "Counting from the valence-band top, the study from r²SCAN's energies, in the same gap, has (+1/0) at 0.18 eV. That study's energy at a charge of +1 isn't plain r²SCAN's, whose self-interaction tends to spread a carrier. The trapped hole's energy is taken from its orbital, as calculated in the same structure without that carrier. Not all of that study's levels are settled.", "At a charge of 0, it has 6 O at 1.98 to 2.00 Å, where Sn had 6 O at 2.04 to 2.07 Å. At a charge of +1, with one unpaired electron and 74% of the atoms' spin on one O, it has 6 O at 1.85 to 2.18 Å, where Sn had 6 O at 2.04 to 2.07 Å.", "At a charge of +1, HSE06 leaves a force of 0.8 eV/Å, net of any in the perfect cell, on an atom, so that state might gain up to some tenths of an eV by relaxing."]}, "run_times": {"this_property": ["Our DFT code, r²SCAN single point (30 atoms, 32 k-points): 15 s on 4 vCPUs (Intel Xeon 6975P-C).", "Our DFT code, HSE06 single point with band energies (30 atoms, 36 k-points, bands at 2 k-points): 78 s on 16 vCPUs (AMD EPYC 9R45).", "Our DFT code, r²SCAN single point with band energies (30 atoms, 50 k-points, bands at 4 k-points): 11 s on 4 vCPUs (AMD EPYC 9R45).", "Our DFT code, r²SCAN DFPT Γ-point phonons, permittivity and Born charges with their ground state (30 atoms, 50 k-points, further k-points of its own for the field's response): 5.3 min on 4 vCPUs (AMD EPYC 9R45).", "pydefect, finite-size charge corrections, 17 runs: 2 to 10 s each on 4 vCPUs (AMD EPYC), summing to 63 s.", "Its runs, timed or not, include those on the perfect crystal, and the semilocal search for the defect's structures."]}}